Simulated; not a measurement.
{"formula": "Zr2Pt9Sb", "space_group": "P4/mmm", "property": "Mössbauer parameters", "of": {"nucleus": "121Sb"}, "method": {"name": "r²SCAN", "program": "dft", "known_error": "In our tests its isomer shifts missed 16 measured ones by 0.5 mm/s on average, and its quadrupole couplings missed 83 measured ones of various elements, three of them Sb's, by 10% in the median."}, "notes": ["The parameters are for atoms at rest. Velocities are for the γ ray of 37.13 keV. The coupling is eQVzz, for the ground level's tabulated quadrupole moment Q of −543 mb (Stone, IAEA, INDC(NDS)-0833, 2021).", "The isomer shift is against InSb, from the density at the nucleus by a straight line that is fitted to the measured shifts of 16 sites. In our tests that line put InSb itself at +0.47 mm/s, and not at zero. How well it ranks similar crystals hasn't been tested.", "Spin–orbit coupling is left out, which can move the gradients at and beside Pt and Sb. In our tests it moved some heavy elements' by next to nothing, and Bi's in Bi₂Se₃ by over half."], "caution": "Some of these results are doubtful; see the notes after them.", "values": {"sites": {"Sb": {"isomer_shift_mm_per_s": 0.75, "quadrupole_coupling_mm_per_s": -2.48, "Vzz_1e21_V_per_m2": 5.66, "asymmetry": 0, "Vzz_axis": "along c"}}}, "structure": {"cell": {"a": 4.026, "c": 12.156}, "sites": [["Zr", "2g", 0, 0, 0.3348], ["Pt", "1c", 0.5, 0.5, 0], ["Pt", "2e", 0, 0.5, 0.5], ["Pt", "2h", 0.5, 0.5, 0.3348], ["Pt", "4i", 0, 0.5, 0.1725], ["Sb", "1a", 0, 0, 0]], "relaxed_in": "r²SCAN", "starting_structure": "a calculated one from the Alexandria database"}, "ground_state": {"method": "r²SCAN", "program": "dft", "energy_above_hull_meV_per_atom": 50, "magnetic_order": "none"}, "notes_on_the_results": {"notes": ["At Sb, a coarser mesh of k-points changes the quadrupole coupling by 0.22 mm/s.", "By Löwdin's projections, Sb's valence shell holds 1.68 s and 3.25 p electrons, of which the p orbital along the axis of Vzz holds 1.06 electrons, and the two across it 1.09 each on average. These counts move charge from anions to cations, so they compare only between sites with like neighbours, and to about 0.03 electron. In our tests an imbalance of under 0.2 electron followed the gradient poorly. In a few test crystals an s electron was worth about −19 mm/s of shift, and a p electron +1."]}, "run_times": {"this_property": ["r²SCAN single point with electric field gradients (12 atoms, 968 k-points): 12 s on 16 vCPUs (AMD EPYC).", "r²SCAN single point with electric field gradients (12 atoms, 432 k-points): 24 s on 4 vCPUs (AMD EPYC).", "r²SCAN single point (12 atoms, 432 k-points): 32 s on 4 vCPUs (AMD EPYC).", "Together these used 6.9 vCPU-minutes."]}}